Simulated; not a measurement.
{"material": "amorphous SiO₂/largely crystalline HfO₂ with an oxide layer of 75% V and 25% Tc", "family": "dipole layers between amorphous silica and largely crystalline hafnia", "design": {"dopant": "Tc", "codopant": "V", "share": 75}, "added_cations_1e14_per_cm2": {"Tc": 1.81, "V": 5.44}, "method": "Learned potentials made this structure. NEP89 quenched the two films, and PET-MAD relaxed them, and then, with every mass set to 25 u, melted the middle of the stack at 5000 K, held it at 3200 K for 4.5 ps, cooled it to 1400 K in 9 ps and then to 100 K, and relaxed it. r²SCAN at 500 eV (PAW, Γ point, dipole correction) then relaxed it for up to 12 steps, towards 0.12 eV/Å. Atoms tagged 0 stayed where the potentials put them, and those tagged 2 moved as one body. The undoped stacks' and crystalline oxides' values were calculated beforehand in the DFT code, with the same PAW files. A threshold shift is the vacuum step of a blank, which is the same stack with a layer of HfO₂, less this stack's. In trials with Tc alone, no chain of bonds joined the silica to the hafnia in 8 of 11 cells. The shift of such a cell is that of two separate faces with the oxide between them, and not of a bonded gate stack.", "check_against_measurements": "This method missed its check: for six elements, differences between mean shifts were 0.32 V off, where 0.25 was allowed and predicting no change gives 0.44. That supports a large change's direction, and not its size. The other quantities are unchecked. No measured shift was compared for Tc. No measured shift was compared for V.", "limits": "There is no silicon channel, gate metal or fixed charge, and the layer was put at the interface by hand. The potentials have no explicit long-range electrostatics. PET-MAD's energies favour large dipoles more than r²SCAN's do, so it probably exaggerates differences between layers. The slab's free faces can set its gap. The melt's height is fixed by an assumed volume for each oxide, which the added thickness mostly repeats.", "note": "This is one small glass. Its step scatters from glass to glass by 0.6 to 1.2 V, depending on the layer, so only the mean of many is a prediction. A state's shares are as the DFT code divides it among the atoms, and another division would give other shares.", "zero_of_the_shifts": "The blank only adds HfO₂ to HfO₂, which should shift nothing, yet its vacuum step lies 0.26 ± 0.05 V from that of the stack with no layer, for an unknown cause. So the zero of these shifts is unsure by about that much, and those from the blank were mostly more negative than the measured ones. This layer's mean shift is negative from the blank and positive from the stack with no layer, so the calculation doesn't show which way it moves a threshold.", "r2SCAN": {"vacuum_step_hafnia_less_silica_eV": -0.299, "slab_gap_eV": 1.498, "highest_filled_state_shares": {"O": 0.95, "Si": 0.0, "Hf": 0.05, "Tc": 0.0, "V": 0.0}, "lowest_empty_state_shares": {"O": 0.48, "Si": 0.0, "Hf": 0.02, "Tc": 0.47, "V": 0.03}, "threshold_shift_V": -1.225, "largest_force_left_eV_per_angstrom": 0.228, "dopants": {"Tc": {"effective_coordination_number": 3.87, "oxygen_bond_angstrom": 1.716, "share_of_its_oxygens_on_Si": 0.12, "share_of_its_oxygens_on_Hf": 0.38}, "V": {"effective_coordination_number": 3.82, "oxygen_bond_angstrom": 1.725, "share_of_its_oxygens_on_Si": 0.12, "share_of_its_oxygens_on_Hf": 0.71}}, "Si_O_Si_bridges": 45, "oxygens_on_one_Si": 6, "O_O_bonds": 0}, "structure_from_the_learned_potentials": {"cell_angstrom": [10.5, 10.5, 31.0], "elements": "O Si Si O O O Si O O O O Si O Si Si O Si Si O O O Si Si O O O O O O O O O Si O O O Si Si O O O Si O O O O Si O Si O Si O O O O Si O O Si Si O O Si Si O O Si O Si O O O Hf O O Hf O O Hf O O O Hf Hf Hf O O Hf O O Hf O O Hf O O O Hf O O O O O O Hf Hf O O O O O O O O O O O Hf Hf O O O O O O Hf Hf O O Hf O O Hf Hf Hf O O O O Hf O Hf Hf Hf O O O Tc V O O O O Tc O O V O O O O O O O O V V O V O O V O O", "tags": "110111100111101011111011101101111001010000000011000001100111110010010000122122112221122122111222111111122111211212221221112122122211222221111221111111111111111111111111111111", "positions_angstrom": [[9.607, 1.222, 10.566], [1.819, 8.144, 9.548], [0.545, 3.571, 9.025], [10.373, 2.038, 13.022], [10.386, 4.323, 10.268], [7.91, 2.555, 12.093], [2.908, 2.116, 10.725], [4.433, 6.752, 5.438], [5.133, 9.379, 5.934], [8.219, 9.494, 10.494], [4.855, 5.5, 9.672], [9.712, 5.596, 10.977], [8.595, 0.198, 12.807], [8.955, 9.348, 7.074], [5.486, 9.994, 12.298], [5.259, 4.156, 5.494], [0.29, 7.966, 11.931], [8.184, 9.303, 12.109], [1.479, 8.871, 12.604], [4.379, 1.876, 9.965], [8.57, 5.116, 12.014], [8.358, 6.497, 8.328], [2.695, 9.676, 11.828], [6.118, 4.132, 12.632], [4.483, 3.029, 14.267], [4.256, 7.725, 7.875], [8.967, 6.488, 9.833], [0.365, 6.338, 11.852], [6.817, 6.023, 8.252], [5.738, 0.94, 12.975], [9.318, 8.239, 12.523], [6.687, 8.938, 12.624], [5.61, 0.821, 9.572], [9.848, 2.943, 8.05], [9.446, 10.3, 8.288], [7.747, 7.606, 17.974], [4.066, 5.213, 5.872], [3.182, 3.605, 13.487], [5.896, 3.523, 7.904], [5.955, 1.586, 5.979], [10.474, 4.151, 5.761], [6.244, 3.152, 6.358], [1.408, 8.662, 8.111], [2.59, 8.597, 5.871], [10.284, 9.016, 6.149], [8.441, 7.936, 7.648], [7.411, 4.052, 11.692], [7.227, 1.201, 9.497], [6.064, 0.06, 6.592], [7.864, 3.404, 6.172], [1.165, 8.214, 6.578], [2.559, 4.74, 5.424], [1.379, 4.453, 7.927], [5.466, 10.17, 10.691], [2.462, 0.76, 11.543], [1.242, 4.994, 6.376], [0.971, 6.608, 6.407], [2.475, 6.649, 9.437], [9.187, 1.536, 12.116], [8.623, 0.319, 9.622], [4.024, 9.444, 12.732], [7.068, 4.127, 10.121], [9.262, 3.897, 6.836], [3.867, 6.323, 8.665], [2.905, 9.022, 10.357], [5.434, 0.229, 8.092], [4.122, 8.143, 6.277], [0.428, 8.323, 10.354], [6.134, 4.733, 8.965], [9.126, 5.378, 7.478], [7.634, 10.082, 6.435], [3.843, 5.244, 7.471], [0.47, 2.047, 14.905], [5.512, 7.708, 23.759], [5.511, 10.432, 23.566], [1.932, 10.351, 21.353], [9.012, 7.708, 23.758], [7.264, 5.222, 25.52], [1.35, 10.117, 17.658], [7.244, 0.981, 21.984], [9.014, 10.431, 23.566], [0.261, 2.781, 25.57], [9.012, 3.929, 25.147], [8.856, 10.249, 21.526], [7.378, 7.637, 20.195], [3.761, 5.222, 25.521], [9.01, 2.457, 23.758], [2.136, 5.372, 21.423], [3.761, 8.03, 25.573], [7.261, 2.78, 25.576], [9.015, 4.883, 21.391], [7.199, 4.745, 17.488], [9.59, 6.019, 16.979], [9.013, 9.178, 25.149], [0.262, 8.03, 25.572], [0.263, 10.473, 25.523], [3.636, 9.263, 20.833], [0.1, 2.339, 20.13], [7.288, 3.932, 21.6], [7.24, 6.428, 21.882], [9.126, 8.82, 20.024], [2.776, 4.618, 19.593], [1.996, 1.551, 20.103], [0.261, 5.223, 25.521], [2.013, 3.928, 25.147], [9.115, 4.011, 17.549], [1.07, 0.429, 15.837], [1.439, 6.934, 20.002], [7.262, 10.471, 25.523], [3.186, 2.653, 18.015], [9.884, 3.288, 15.883], [9.014, 5.182, 23.563], [3.746, 1.04, 21.924], [2.013, 10.431, 23.566], [5.512, 5.182, 23.564], [5.512, 2.457, 23.76], [5.829, 8.97, 19.494], [5.512, 3.929, 25.147], [7.261, 6.593, 24.047], [3.154, 7.568, 15.378], [7.061, 2.556, 14.811], [2.021, 5.256, 16.434], [2.013, 2.456, 23.758], [0.314, 8.935, 21.899], [3.762, 2.781, 25.573], [3.762, 1.342, 24.049], [3.878, 2.38, 20.189], [7.262, 8.03, 25.574], [2.011, 5.182, 23.564], [2.012, 9.178, 25.148], [0.261, 6.361, 21.983], [3.798, 6.345, 21.927], [0.261, 6.592, 24.046], [5.513, 9.178, 25.149], [0.26, 1.342, 24.048], [2.011, 7.708, 23.756], [3.762, 10.472, 25.524], [0.128, 1.071, 21.816], [3.71, 7.443, 18.674], [5.569, 10.383, 21.383], [5.298, 1.087, 19.883], [7.261, 1.342, 24.049], [3.761, 6.593, 24.046], [5.609, 4.944, 21.461], [0.26, 8.415, 17.248], [3.305, 9.979, 17.942], [1.719, 2.589, 9.695], [9.129, 7.717, 16.942], [2.47, 4.136, 18.003], [3.112, 3.236, 11.911], [0.459, 3.886, 21.357], [5.456, 3.687, 19.52], [0.767, 6.68, 14.484], [2.285, 6.197, 15.004], [1.989, 3.127, 14.424], [9.165, 6.457, 20.107], [4.099, 8.902, 19.119], [1.129, 9.539, 19.645], [9.146, 3.728, 19.566], [0.791, 3.786, 18.181], [5.96, 6.134, 19.667], [8.825, 1.048, 19.932], [8.106, 2.139, 17.478], [7.174, 9.034, 21.627], [3.145, 5.274, 13.669], [6.048, 2.578, 13.613], [8.856, 0.829, 18.168], [8.635, 8.006, 15.381], [0.097, 7.735, 20.613], [4.378, 4.995, 17.427], [3.884, 3.782, 21.638], [5.742, 4.913, 18.373], [0.086, 1.222, 18.167], [8.633, 9.914, 17.357]]}, "structure_after_r2SCAN": {"cell_angstrom": [10.5, 10.5, 31.0], "elements": "O Si Si O O O Si O O O O Si O Si Si O Si Si O O O Si Si O O O O O O O O O Si O O O Si Si O O O Si O O O O Si O Si O Si O O O O Si O O Si Si O O Si Si O O Si O Si O O O Hf O O Hf O O Hf O O O Hf Hf Hf O O Hf O O Hf O O Hf O O O Hf O O O O O O Hf Hf O O O O O O O O O O O Hf Hf O O O O O O Hf Hf O O Hf O O Hf Hf Hf O O O O Hf O Hf Hf Hf O O O Tc V O O O O Tc O O V O O O O O O O O V V O V O O V O O", "tags": "110111100111101011111011101101111001010000000011000001100111110010010000122122112221122122111222111111122111211212221221112122122211222221111221111111111111111111111111111111", "positions_angstrom": [[9.596, 1.225, 10.63], [1.814, 8.148, 9.547], [0.545, 3.571, 9.025], [10.242, 2.115, 13.157], [10.423, 4.337, 10.275], [7.837, 2.537, 12.109], [2.929, 2.141, 10.648], [4.433, 6.752, 5.438], [5.133, 9.379, 5.934], [8.233, 9.492, 10.503], [4.855, 5.5, 9.666], [9.723, 5.598, 10.986], [8.556, 0.19, 12.824], [8.955, 9.348, 7.074], [5.469, 9.987, 12.281], [5.259, 4.156, 5.494], [0.281, 7.989, 11.933], [8.168, 9.297, 12.12], [1.438, 8.971, 12.549], [4.399, 1.883, 9.908], [8.59, 5.08, 12.016], [8.358, 6.497, 8.328], [2.681, 9.734, 11.789], [6.11, 4.163, 12.646], [4.375, 3.019, 14.144], [4.256, 7.725, 7.875], [8.966, 6.478, 9.837], [0.357, 6.358, 11.878], [6.817, 6.023, 8.252], [5.707, 0.933, 12.954], [9.308, 8.24, 12.535], [6.665, 8.93, 12.608], [5.629, 0.822, 9.563], [9.848, 2.943, 8.05], [9.446, 10.3, 8.288], [7.916, 8.368, 18.159], [4.066, 5.213, 5.872], [3.211, 3.773, 13.292], [5.896, 3.523, 7.904], [5.955, 1.586, 5.979], [10.474, 4.151, 5.761], [6.244, 3.152, 6.358], [1.408, 8.662, 8.111], [2.59, 8.597, 5.871], [10.284, 9.016, 6.149], [8.441, 7.936, 7.648], [7.396, 4.054, 11.701], [7.246, 1.195, 9.488], [6.064, 0.06, 6.592], [7.864, 3.404, 6.172], [1.165, 8.214, 6.578], [2.559, 4.74, 5.424], [1.379, 4.453, 7.927], [5.472, 10.173, 10.675], [2.494, 0.823, 11.521], [1.242, 4.994, 6.376], [0.971, 6.608, 6.407], [2.484, 6.66, 9.448], [9.143, 1.545, 12.183], [8.643, 0.32, 9.644], [4.0, 9.442, 12.688], [7.056, 4.124, 10.129], [9.262, 3.897, 6.836], [3.867, 6.323, 8.665], [2.88, 9.073, 10.322], [5.434, 0.229, 8.092], [4.122, 8.143, 6.277], [0.419, 8.299, 10.344], [6.134, 4.733, 8.965], [9.126, 5.378, 7.478], [7.634, 10.082, 6.435], [3.843, 5.244, 7.471], [0.44, 2.577, 14.962], [5.547, 8.43, 23.999], [5.546, 11.154, 23.806], [1.972, 11.04, 21.623], [9.046, 8.43, 23.998], [7.298, 5.944, 25.76], [1.326, 10.816, 17.92], [7.262, 1.704, 22.201], [9.049, 11.153, 23.806], [0.296, 3.503, 25.81], [9.046, 4.651, 25.387], [8.861, 10.97, 21.781], [7.429, 8.365, 20.42], [3.796, 5.944, 25.761], [9.044, 3.179, 23.998], [2.204, 6.078, 21.65], [3.796, 8.752, 25.813], [7.296, 3.502, 25.816], [9.108, 5.631, 21.621], [7.328, 5.397, 17.748], [9.598, 6.696, 16.968], [9.048, 9.9, 25.389], [0.297, 8.752, 25.812], [0.297, 11.195, 25.763], [3.65, 9.957, 21.081], [0.167, 3.03, 20.471], [7.398, 4.659, 21.776], [7.282, 7.161, 22.108], [9.15, 9.545, 20.307], [2.722, 5.158, 19.846], [2.028, 2.24, 20.369], [0.295, 5.945, 25.761], [2.047, 4.65, 25.387], [9.285, 4.68, 17.65], [1.089, 1.126, 16.091], [1.472, 7.631, 20.216], [7.296, 11.193, 25.763], [3.183, 3.282, 18.204], [9.9, 3.861, 15.928], [9.048, 5.904, 23.803], [3.774, 1.764, 22.164], [2.047, 11.153, 23.806], [5.547, 5.904, 23.805], [5.547, 3.179, 24.0], [5.845, 9.643, 19.702], [5.547, 4.651, 25.388], [7.296, 7.315, 24.287], [3.834, 7.67, 15.095], [6.938, 2.535, 14.835], [2.623, 5.436, 16.155], [2.047, 3.179, 23.998], [0.369, 9.623, 22.164], [3.797, 3.503, 25.814], [3.796, 2.064, 24.289], [3.883, 3.107, 20.439], [7.297, 8.752, 25.815], [2.046, 5.904, 23.804], [2.047, 9.9, 25.388], [0.301, 7.085, 22.211], [3.829, 7.068, 22.14], [0.296, 7.314, 24.286], [5.547, 9.901, 25.389], [0.295, 2.064, 24.288], [2.046, 8.431, 23.996], [3.796, 11.194, 25.764], [0.156, 1.758, 22.094], [3.756, 8.076, 18.997], [5.586, 11.108, 21.618], [5.268, 1.771, 20.095], [7.296, 2.065, 24.289], [3.796, 7.315, 24.287], [5.696, 5.646, 21.713], [0.443, 8.98, 17.461], [3.266, 10.582, 18.164], [1.71, 2.557, 9.636], [9.28, 8.411, 17.1], [2.648, 4.834, 18.143], [3.153, 3.331, 11.741], [0.483, 4.587, 21.68], [5.54, 4.36, 19.788], [1.286, 7.048, 14.423], [2.801, 6.409, 14.764], [1.877, 3.602, 14.141], [9.228, 7.184, 20.315], [4.112, 9.566, 19.37], [1.104, 10.261, 19.908], [9.408, 4.467, 19.674], [0.962, 4.8, 17.966], [6.068, 6.811, 19.88], [8.904, 1.776, 20.175], [8.202, 2.833, 17.659], [7.177, 9.758, 21.84], [3.483, 5.434, 13.368], [5.99, 2.574, 13.586], [9.015, 1.602, 18.415], [8.802, 8.875, 15.575], [0.152, 8.46, 20.845], [4.455, 5.69, 17.759], [3.959, 4.509, 21.892], [5.875, 5.564, 18.641], [0.205, 2.108, 18.438], [9.042, 10.633, 17.649]]}, "run_times": ["melt and quench of 2 cells with the learned potential PET-MAD, 64 runs (174 atoms): 2,580 to 5,944 s each on 4 vCPUs (AMD EPYC, Intel Xeon).", "r²SCAN relaxation, 127 runs (174 atoms): 127 to 1,290 s each on 16 vCPUs (AMD EPYC, Intel Xeon).", "HSE06 single point, 4 runs (174 atoms): 1,443 to 2,003 s each on 16 vCPUs (Intel Xeon)."]}